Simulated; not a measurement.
{"formula": "KCaCl3", "space_group": "Pm-3m", "property": "Seebeck coefficient against doping and temperature", "of": {"carriers": "holes"}, "method": {"name": "Boltzmann equation at a constant relaxation time, on HSE06's bands with spin–orbit coupling, as our own script fitted them to its levels and r²SCAN's", "program": "The DFT code and BoltzTraP2 26.3.1", "known_error": "In our only tests with gaps over 1 eV in r²SCAN, on three oxides and TiCoSb, whose gaps reach 2.2 eV, it fell short of all 14 measured coefficients, typically by a third."}, "notes": ["BoltzTraP2 interpolated the bands from 68 k-points that symmetry leaves distinct, and misses further points near the edges by about 2 meV.", "Each mass is that of one parabolic band with as many holes and the same conductivity or Seebeck coefficient.", "While one sign of carrier conducts, the coefficient depends on how the relaxation time changes with energy, and not on its length. The second set of values has scattering in proportion to the density of states, which in doped crystals missed measurements by more, nearly always falling short, and sometimes had the wrong sign.", "Doping only moves the Fermi level in the static crystal's bands, which is crude at 10²¹ per cm³. Phonon drag and polarons are left out, and whether the crystal can be so doped or so heated isn't calculated.", "The remaining notes are on the crystal's structure and ground state.", "The gap of a halide in r²SCAN+rVV10 is typically 25 to 35% too narrow, by our tests."], "caution": "Some of these results are doubtful; see the notes after them.", "values": {"net_doping_per_cm3": [1e+18, 1e+19, 1e+20, 1e+21], "seebeck_coefficient_microvolt_per_K": {"300 K": [730, 532, 334, 144], "600 K": [796, 598, 400, 204], "900 K": [833, 635, 436, 239]}, "seebeck_coefficient_with_scattering_by_density_of_states_microvolt_per_K": {"300 K": [679, 482, 291, 128], "600 K": [771, 572, 375, 183], "900 K": [806, 608, 410, 213]}, "conductivity_over_relaxation_time_1e18_per_ohm_m_s": {"300 K": [0.013, 0.13, 1.2, 12], "600 K": [0.012, 0.12, 1.2, 11], "900 K": [0.011, 0.11, 1.1, 10]}, "fermi_level_below_the_valence_band_top_eV": {"300 K": [-0.15, -0.09, -0.03, 0.05], "600 K": [-0.36, -0.24, -0.12, 0.02], "900 K": [-0.58, -0.4, -0.22, -0.03]}, "conductivity_mass_in_electron_masses": {"300 K": [2.2, 2.2, 2.3, 2.3], "600 K": [2.4, 2.4, 2.4, 2.5], "900 K": [2.6, 2.6, 2.7, 2.7]}, "seebeck_mass_in_electron_masses": {"300 K": [6.2, 6.2, 6.2, 5.8], "600 K": [5.2, 5.2, 5.2, 4.9], "900 K": [4.6, 4.6, 4.6, 4.4]}, "highest_power_factor_over_relaxation_time_1e10_W_per_m_K2_s": {"300 K": 26, "600 K": 47, "900 K": 59}, "doping_at_that_power_factor_per_cm3": {"300 K": 8e+20, "600 K": 1e+21, "900 K": 1e+21}, "seebeck_coefficient_at_that_power_factor_microvolt_per_K": {"300 K": 162, "600 K": 204, "900 K": 239}, "gap_of_these_bands_eV": 6.11}, "structure": {"cell": {"a": 5.315}, "sites": [["K", "1a", 0, 0, 0], ["Ca", "1b", 0.5, 0.5, 0.5], ["Cl", "3c", 0, 0.5, 0.5]], "relaxed_in": "r²SCAN+rVV10", "starting_structure": "a calculated one from the Materials Cloud three-dimensional crystals database, as copied in the data set Massive Atomic Diversity"}, "ground_state": {"method": "r²SCAN+rVV10", "program": "dft", "energy_above_hull_meV_per_atom": 67, "magnetic_order": "none"}, "notes_on_the_results": {"notes": ["The bands are r²SCAN's, corrected by a fit to HSE06's own levels at 54 k-points. Near the edges the fit misses a point that is left out of it by about 2 meV, on average.", "The bands have a gap of 6.11 eV, against a gap of 5.54 eV in r²SCAN with spin–orbit coupling.", "Within 0.3 eV of their top, the valence bands have maxima at R (one valley, shared by 2 bands), at R (one valley, 0.07 eV lower) and at Γ (one valley, shared by 2 bands, 0.28 eV lower). Valleys with a barrier of under 15 meV between them count as one.", "The highest power factor is sought among the dopings of 10¹⁷ to 10²¹ per cm³ that give the coefficient the carriers' own sign, and leave the Fermi level within 0.5 eV of the gap. At 600 and 900 K it is still rising at one of those limits.", "The remaining notes are on the crystal's structure and ground state.", "The crystal lies 67 meV per atom above another structure of this formula, one built by analogy with a form of KCaBr₃, in space group Cmcm."]}, "run_times": {"this_property": ["r²SCAN single point, 2 runs (5 atoms): 6 s (54 k-points) and 7 s (256 k-points) on 4 vCPUs (AMD EPYC).", "r²SCAN single point with band energies, 2 runs (5 atoms, 54 k-points): 7 s (bands at 10 k-points) and 8 s (bands at 36 k-points) on 4 vCPUs (AMD EPYC).", "r²SCAN+SOC single point with band energies, 4 runs (5 atoms, 54 k-points): from 5 s (bands at 8 k-points) to 8 s (bands at 19 k-points) on 4 vCPUs (Intel Xeon), summing to 23 s.", "r²SCAN+SOC single point with band energies (5 atoms, 54 k-points, bands at 81 k-points): 11 s on 16 vCPUs (Intel Xeon).", "Gaussian-process model of a hybrid's correction to the bands, 3 runs: 1 to 2 s each on 4 vCPUs (AMD EPYC), summing to 4 s.", "HSE06+SOC single point with band energies, 2 runs (5 atoms, 32 k-points, light settings): 22 s (bands at 20 k-points) and 47 s (bands at 28 k-points) on 16 vCPUs.", "BoltzTraP2, band interpolation and Boltzmann transport (5 atoms, 10 bands, 68 irreducible k-points): 7 s on 4 vCPUs (AMD EPYC).", "BoltzTraP2, band interpolation and search for valleys (5 atoms, 10 bands, 68 irreducible k-points): 3 s on 4 vCPUs (AMD EPYC).", "Together these used 26 vCPU-minutes."]}}